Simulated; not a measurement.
{"series": "The residual resistivity of Al (fcc) with defects, about 25 for each 100 of all the crystal's sites", "what_changes": "the defect", "about": "These values are gathered from the members' own records, and the series may have further members that aren't given here. A pair of members is compared in the methods that have both. The methods disagree on it if two put it in opposite orders, each by more than any stated margin, and it's otherwise too close to tell if one is within that margin. Signs are counted likewise. A percentage is null where the mean size is within the margin. Agreement between methods doesn't show that they're right.", "quantities": [{"quantity": "the residual resistivity, in µΩ·cm", "methods_and_checks": ["The Kubo–Greenwood formula on plane-wave DFT in VASP, with our own extrapolation from an added scattering rate η to none, in three random supercells of about 200 sites, with their atoms at rest after relaxations by a learned potential and then PBEsol. The cells' scatter leaves a value unsure by several per cent or more, in all the methods alike, so close members' order is unsure. We didn't calculate whether a crystal would hold so much disorder. We compared about 680 of our results with about 3 defects for each 100 sites, in PBEsol, with the dilute limit by another method and program, which they needn't match exactly. In hosts with ample carriers, about 530 defects with no spin gave a median of 0.99 times that limit, with four fifths between 0.78 and 1.22 times, and all between 0.3 and 2.5. Another 70 weak scatterers, whose limit is under 5 µΩ·cm, gave 0.8 to 2.3 times, and 34 that were run with spin 0.2 to 1.9. In semimetals and other hosts with few carriers, 46 gave 0.1 to 3.3 times. That leaves out the cases that we call unresolved and ten whose guests lay in another place, and no larger amount was compared. The functionals share these errors, so their spread is no bound on them. This method narrowly passed its lab check on crystals. r²SCAN (or PBEsol, for three with moments) was off by a factor of 1.32 on average, where our limit for passing is 1.35, against the measured residual resistivities of 21 crystals with 2 to 26% of vacancies or solutes. It gave 0.6 to 1.3 times the measured value, but 3.5 times for one nitride whose perfect crystal is unstable. It put in the right order all ten pairs that differ only in amount, and whose measured values differ by over 20%. None had interstitials or exchanged atoms, and none was of NiAl, TiN, Ru, Mo, Rh or Ir."], "members": [{"member": "Cu on sites of Al", "r²SCAN": 15.6, "PBEsol": 14.1, "LDA": 13.5}, {"member": "Ga on sites of Al", "note": "A cell changed its shape by 4%, which a film's surroundings might not allow.", "r²SCAN": 3.3, "PBEsol": 2.9, "LDA": 2.9}, {"member": "Ge on sites of Al", "r²SCAN": 12.3, "PBEsol": 11.2, "LDA": 11.4}, {"member": "In on sites of Al", "note": "A cell changed its shape by 5%, which a film's surroundings might not allow.", "r²SCAN": 5.7, "PBEsol": 5.3, "LDA": 5.4}, {"member": "Mg on sites of Al", "r²SCAN": 9.3, "PBEsol": 8.8, "LDA": 8.8}, {"member": "Sn on sites of Al", "note": "In the relaxation up to 52% of a cell's atoms on sites moved by over 0.6 Å, so the lattice has partly rebuilt itself, and the name says only how it began. A cell changed its shape by 11%, which a film's surroundings might not allow.", "r²SCAN": 20.0, "PBEsol": 17.8, "LDA": 18.0}, {"member": "Zn on sites of Al", "r²SCAN": 3.9, "PBEsol": 3.4, "LDA": 3.3}], "agreement": {"margin": 2.0, "all methods": {"on_each_member's_sign": {"agree": 7, "disagree": 0}, "on_each_pair's_order": {"agree": 19, "disagree": 0, "too_close_to_tell": 2}}, "PBEsol against r²SCAN": {"on_each_member's_sign": {"agree": 7, "disagree": 0}, "on_each_pair's_order": {"agree": 19, "disagree": 0, "too_close_to_tell": 2}, "mean_difference": -0.943, "mean_absolute_difference_as_percent_of_the_mean_size": 9.4, "mean_absolute_difference_in_changes_between_members_as_percent_of_their_mean_size": 10.2}, "LDA against r²SCAN": {"on_each_member's_sign": {"agree": 7, "disagree": 0}, "on_each_pair's_order": {"agree": 19, "disagree": 0, "too_close_to_tell": 2}, "mean_difference": -0.971, "mean_absolute_difference_as_percent_of_the_mean_size": 9.7, "mean_absolute_difference_in_changes_between_members_as_percent_of_their_mean_size": 11.2}}}]}